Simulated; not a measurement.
{"material": "LaSc₀.₇₅In₀.₂₅O₃/PbHfO₃ on NdScO₃(001)", "family": "junctions of perovskite oxides", "design": {"substrate": "NdScO3", "face": "001", "first": "LaSc0.75In0.25O3", "second": "PbHfO3"}, "junction": "LaSc₀.₇₅In₀.₂₅O₃/PbHfO₃ on NdScO₃(001)", "structure": "perovskite", "substrate": "NdScO₃", "face": "(001)", "method": {"program": "dft", "version": "0.2.0 for most permittivities and relaxations of superlattices", "settings": "PAW at 520 eV. Each layer is relaxed in r²SCAN as a strained bulk crystal. Its band edges are those of a dielectric-dependent hybrid, which is PBE0 with its share of exact exchange set once to the inverse of the layer's electronic permittivity in r²SCAN. r²SCAN adds the shifts from a finer k-mesh and from spin–orbit coupling. The potentials at the atoms of an r²SCAN superlattice line up the two layers, whose middles are held while the interfaces relax, and the barriers are the mean of its two interfaces'."}, "check_against_measurements": {"summary": "The barrier for holes was compared with five measured junctions (Schafranek et al., 2011; Treske et al., 2015; Baniecki et al., 2017; Kim et al., 2019; Hoffmann et al., 2026), which are too few for a verdict. Two of the five are photoemission values that their authors think 0.3 and 0.4 eV too small, and two more junctions were left out since laboratories disagree. Its mean error was 0.58 eV in a value, more than the measured values' mean size of 0.34 eV, and 0.43 eV in a change between two junctions, which beats predicting no change (0.73 eV) only through one of the five. Two barriers calculated as 1.1 eV were measured as 0.16 and 0.30 eV, and one calculated as −0.54 eV as 0.15 eV. HSE06, which hadn't been chosen beforehand, did better on the same five, with 0.37 eV in a value and 0.16 eV in a change. The barrier for electrons did worse than predicting no change, with a mean error of 1.2 eV on six junctions, whose values were derived from valence offsets and gaps, or from tunnelling fits that their authors call underestimates (Kim et al., 2017 and 2019; Cho et al., 2021). Alloys and the gaps are unchecked.", "properties": {"barrier for holes": {"bar": "missed, with too few cases, an error in a change of 0.43 eV, against a bar of 0.35 and 0.73 for predicting no change, and an error in a value of 0.58 eV, against a bar of 0.17", "least_change_taken_as_resolved": "0.75 eV"}}, "failed": {"barrier for electrons": "an error in a change of 0.83 eV, against a bar of 0.13 and 0.27 for predicting no change"}}, "warnings": "An alloy is one small ordered cell, the interfaces are undoped, and the atoms don't vibrate. Whether a layer could be grown, or would relax its strain, separate or take another structure, is untested. Each bulk layer keeps a centre of inversion, so a ferroelectric is calculated unpolarised. The superlattice's free planes can polarise. In five junctions with a titanate, barring their moves in the plane changed the r²SCAN line-up by up to 0.05 eV. Relaxed in the DFT code's r²SCAN, eleven alloys' lattice constants lay from 0.1% below to 0.8% above the interpolated ones, so an alloy's strains can be out by that much. Two B cations in equal amounts are in rock-salt order, whose gap may be far from a random alloy's. The layers share an AO plane at one interface and a BO₂ plane at the other, and the barriers are the mean of the two. Those planes leave no charge even where the cations' valences differ, so any electron gas is left out.", "definitions": "The barrier for electrons is the second layer's conduction edge less the first's, and that for holes is the first's valence edge less the second's. Of the four methods, the last is the result, and the only one that the check against measurements speaks of. The substrate only sets the lattice in the plane. Strain is positive under tension, against a lattice that in an alloy is interpolated linearly between calculated ones.", "barriers_from_the_first_layer_into_the_second_eV": {"r²SCAN": {"electrons": -1.717, "holes": -0.152}, "HSE06": {"electrons": -2.285, "holes": -0.42}, "dielectric-dependent hybrid": {"electrons": -2.375, "holes": -0.617}, "that hybrid with spin–orbit coupling": {"electrons": -2.729, "holes": -0.607}}, "calculated_alignment": "straddling (type I)", "layers": [{"material": "LaSc₀.₇₅In₀.₂₅O₃", "is_an_ordered_model_of_an_alloy": true, "strains_along_the_cell_vectors_in_the_plane_percent": [-1.32, -1.32], "principal_strains_in_the_plane_percent": [-1.32, -1.32], "strain_along_the_growth_percent": 1.13, "mean_bonds_A": {"In–O": 2.147, "Sc–O": 2.096}, "mean_B_O_B_angles_degrees": {"in the plane": 147.6, "across the plane": 148.1}, "electronic_permittivity_r2scan": 4.57, "share_of_exact_exchange": 0.219, "orbitals_of_the_edges_r2scan": {"valence": {"O 2p": 0.933, "In 4d": 0.018, "Sc 3d": 0.006, "La 5p": 0.02, "La 5d": 0.014}, "conduction": {"O 2p": 0.03, "Sc 3d": 0.591, "La 5d": 0.082, "La 4f": 0.295}}, "gap_eV": {"r²SCAN": 4.623, "HSE06": 6.001, "dielectric-dependent hybrid": 6.431, "that hybrid with spin–orbit coupling": 6.434}, "structure_before_relaxing_A": {"symbols": ["O", "O", "O", "O", "O", "O", "O", "O", "O", "O", "O", "O", "In", "Sc", "Sc", "Sc", "La", "La", "La", "La"], "cell": [[5.683, 0.0, 0.0], [0.0, 5.683, 0.0], [0.0, 0.0, 8.210181]], "positions": [[1.278675, 1.562825, -0.205241], [4.120175, 1.278675, 0.205241], [1.562825, 4.404325, -0.205241], [4.404325, 4.120175, 0.205241], [0.284169, 0.0, 2.052545], [2.557331, 2.8415, 2.052545], [1.278675, 1.562825, 4.310331], [4.120175, 1.278675, 3.89985], [1.562825, 4.404325, 4.310331], [4.404325, 4.120175, 3.89985], [-0.284169, 0.0, 6.157636], [3.125669, 2.8415, 6.157636], [0.0, 0.0, 0.0], [2.8415, 2.8415, 0.0], [0.0, 0.0, 4.105091], [2.8415, 2.8415, 4.105091], [2.8415, 0.0, 2.052545], [0.0, 2.8415, 2.052545], [2.8415, 0.0, 6.157636], [0.0, 2.8415, 6.157636]]}, "structure_after_relaxing_A": {"symbols": ["O", "O", "O", "O", "O", "O", "O", "O", "O", "O", "O", "O", "In", "Sc", "Sc", "Sc", "La", "La", "La", "La"], "cell": [[5.683, 0.0, 0.0], [-0.0, 5.683, 0.0], [-0.008231, -0.008468, 8.236933]], "positions": [[1.159502, 1.71196, 7.783126], [3.960415, 1.163507, 0.463281], [1.714354, 4.511025, 7.773651], [4.515268, 3.962572, 0.453806], [0.56678, 0.171861, 2.101697], [2.281554, 3.010962, 2.062991], [1.166669, 1.673115, 4.555064], [4.006697, 1.162907, 3.688677], [1.668072, 4.511625, 4.548256], [4.508101, 4.001417, 3.681869], [5.107989, -0.180329, 6.135236], [3.393215, 2.66357, 6.173942], [0.0, 0.0, -0.0], [2.8415, 2.8415, -0.0], [-0.004115, -0.004234, 4.118466], [2.837385, 2.837266, 4.118466], [2.905101, -0.234707, 2.079037], [-0.063236, 2.609426, 2.075231], [2.769668, 0.226239, 6.157896], [0.055006, 3.065106, 6.161702]]}}, {"material": "PbHfO₃", "is_an_ordered_model_of_an_alloy": false, "strains_along_the_cell_vectors_in_the_plane_percent": [-2.25, -2.25], "principal_strains_in_the_plane_percent": [-2.25, -2.25], "strain_along_the_growth_percent": 2.29, "mean_bonds_A": {"Hf–O": 2.075}, "mean_B_O_B_angles_degrees": {"in the plane": 155.3, "across the plane": 168.9}, "electronic_permittivity_r2scan": 5.83, "share_of_exact_exchange": 0.171, "orbitals_of_the_edges_r2scan": {"valence": {"O 2p": 0.758, "Pb 6s": 0.235}, "conduction": {"O 2s": 0.147, "O 2p": 0.052, "Hf 5s": 0.01, "Hf 5d": 0.044, "Pb 6p": 0.743}}, "gap_eV": {"r²SCAN": 2.753, "HSE06": 3.296, "dielectric-dependent hybrid": 3.44, "that hybrid with spin–orbit coupling": 3.099}, "structure_before_relaxing_A": {"symbols": ["O", "O", "O", "O", "O", "O", "O", "O", "O", "O", "O", "O", "Hf", "Hf", "Hf", "Hf", "Pb", "Pb", "Pb", "Pb"], "cell": [[5.683, 0.0, 0.0], [0.0, 5.683, 0.0], [0.0, 0.0, 8.335198]], "positions": [[1.278675, 1.562825, -0.208386], [4.120175, 1.278675, 0.208386], [1.562825, 4.404325, -0.208386], [4.404325, 4.120175, 0.208386], [0.284142, 0.0, 2.083799], [2.557358, 2.8415, 2.083799], [1.562825, 1.278675, 4.375985], [4.404325, 1.562825, 3.959213], [1.278675, 4.120175, 4.375985], [4.120175, 4.404325, 3.959213], [-0.284142, 0.0, 6.251398], [3.125642, 2.8415, 6.251398], [0.0, 0.0, 0.0], [2.8415, 2.8415, 0.0], [0.0, 0.0, 4.167599], [2.8415, 2.8415, 4.167599], [2.8415, 0.0, 2.083799], [0.0, 2.8415, 2.083799], [2.8415, 0.0, 6.251398], [0.0, 2.8415, 6.251398]]}, "structure_after_relaxing_A": {"symbols": ["O", "O", "O", "O", "O", "O", "O", "O", "O", "O", "O", "O", "Hf", "Hf", "Hf", "Hf", "Pb", "Pb", "Pb", "Pb"], "cell": [[5.683, 0.0, 0.0], [0.0, 5.683, 0.0], [0.0, -0.049629, 8.410313]], "positions": [[1.119635, 1.671623, 8.300074], [3.961135, 1.120249, 0.110239], [1.721865, 4.513123, 8.300074], [4.563365, 3.961749, 0.110239], [0.204695, -0.012407, 2.102578], [2.636805, 2.829093, 2.102578], [1.721865, 1.095434, 4.315395], [4.563365, 1.696437, 4.094918], [1.119635, 3.936934, 4.315395], [3.961135, 4.537937, 4.094918], [5.478305, -0.037221, 6.307735], [3.046195, 2.804279, 6.307735], [-0.0, 0.0, 0.0], [2.8415, 2.8415, 0.0], [0.0, -0.024814, 4.205156], [2.8415, 2.816686, 4.205156], [2.781448, -0.012407, 2.102578], [0.060052, 2.829093, 2.102578], [2.901552, -0.037221, 6.307735], [-0.060052, 2.804279, 6.307735]]}}], "superlattice": {"thicknesses_A": {"LaSc₀.₇₅In₀.₂₅O₃": 22.7, "PbHfO₃": 27.3}, "atoms_held": [1, 3, 6, 8, 11, 14, 17, 20, 23, 26, 29, 31, 34, 36, 39, 42, 45, 48, 51, 53, 56, 59, 63, 66, 70, 73, 76, 79, 82, 85, 89, 92, 95, 98, 102, 105, 108, 111, 115, 118], "structure_before_relaxing_A": {"symbols": ["O", "O", "O", "O", "O", "O", "O", "O", "O", "O", "O", "O", "O", "O", "O", "O", "O", "O", "O", "O", "O", "O", "O", "O", "O", "O", "O", "O", "O", "O", "O", "O", "O", "In", "In", "In", "Sc", "Sc", "Sc", "Sc", "Sc", "Sc", "Sc", "Sc", "La", "La", "La", "La", "La", "La", "La", "La", "La", "La", "La", "O", "O", "O", "O", "O", "O", "O", "O", "O", "O", "O", "O", "O", "O", "O", "O", "O", "O", "O", "O", "O", "O", "O", "O", "O", "O", "O", "O", "O", "O", "O", "O", "O", "O", "O", "O", "O", "O", "O", "Hf", "Hf", "Hf", "Hf", "Hf", "Hf", "Hf", "Hf", "Hf", "Hf", "Hf", "Hf", "Hf", "Pb", "Pb", "Pb", "Pb", "Pb", "Pb", "Pb", "Pb", "Pb", "Pb", "Pb", "Pb", "Pb"], "cell": [[5.683, 0.0, 0.0], [-0.0, 5.683, 0.0], [-0.022635, -0.184581, 49.985083]], "positions": [[1.145098, 1.535847, 49.531276], [1.159502, 1.71196, 7.783126], [1.151271, 1.703492, 16.020059], [3.952184, 1.155039, 8.700214], [3.943953, 1.146571, 16.937147], [1.69995, 4.334912, 49.521801], [1.714354, 4.511025, 7.773651], [1.706123, 4.502557, 16.010584], [4.507037, 3.954104, 8.690739], [4.498806, 3.945636, 16.927672], [0.56678, 0.171861, 2.101697], [0.558549, 0.163393, 10.33863], [0.550318, 0.154925, 18.575563], [2.281554, 3.010962, 2.062991], [2.273323, 3.002494, 10.299924], [2.265092, 2.994026, 18.536857], [1.166669, 1.673115, 4.555064], [1.158438, 1.664647, 12.791997], [1.150207, 1.656179, 21.02893], [4.006697, 1.162907, 3.688677], [3.998466, 1.154439, 11.92561], [3.990235, 1.145971, 20.162543], [1.668072, 4.511625, 4.548256], [1.659841, 4.503157, 12.785189], [1.65161, 4.494689, 21.022122], [4.508101, 4.001417, 3.681869], [4.49987, 3.992949, 11.918802], [4.491639, 3.984481, 20.155735], [5.107989, 5.502671, 6.135236], [5.099758, 5.494203, 14.372169], [3.393215, 2.66357, 6.173942], [3.384984, 2.655102, 14.410875], [3.376753, 2.646634, 22.647808], [-0.0, 0.0, 0.0], [5.674769, -0.008468, 8.236933], [5.666538, -0.016936, 16.473866], [2.833269, 2.833032, 8.236933], [2.825038, 2.824564, 16.473866], [5.678885, -0.004234, 4.118466], [5.670654, -0.012702, 12.355399], [5.662423, -0.02117, 20.592332], [2.837385, 2.837266, 4.118466], [2.829154, 2.828798, 12.355399], [2.820923, 2.82033, 20.592332], [2.905101, 5.448293, 2.079037], [2.89687, 5.439825, 10.31597], [2.888639, 5.431357, 18.552903], [5.619764, 2.609426, 2.075231], [5.611533, 2.600958, 10.312164], [5.603302, 2.59249, 18.549097], [2.769668, 0.226239, 6.157896], [2.761437, 0.217771, 14.394829], [0.055006, 3.065106, 6.161702], [0.046775, 3.056638, 14.398635], [0.038544, 3.04817, 22.635568], [1.097, 1.685557, 24.643905], [1.097, 1.635928, 33.054218], [1.097, 1.586299, 41.464531], [3.9385, 1.084554, 24.864383], [3.9385, 1.034925, 33.274696], [3.9385, 0.985296, 41.685009], [3.961135, 1.120249, 0.110239], [1.69923, 4.527057, 24.643905], [1.69923, 4.477428, 33.054218], [1.69923, 4.427799, 41.464531], [4.54073, 3.926054, 24.864383], [4.54073, 3.876425, 33.274696], [4.54073, 3.826796, 41.685009], [4.563365, 3.961749, 0.110239], [0.18206, -0.048102, 26.856722], [0.18206, -0.097731, 35.267035], [0.18206, -0.14736, 43.677348], [2.61417, 2.793398, 26.856722], [2.61417, 2.743769, 35.267035], [2.61417, 2.69414, 43.677348], [1.69923, 1.059739, 29.069539], [1.69923, 1.01011, 37.479852], [1.69923, 0.960481, 45.890165], [4.54073, 1.660742, 28.849062], [4.54073, 1.611113, 37.259375], [4.54073, 1.561484, 45.669688], [1.097, 3.901239, 29.069539], [1.097, 3.85161, 37.479852], [1.097, 3.801981, 45.890165], [3.9385, 4.502242, 28.849062], [3.9385, 4.452613, 37.259375], [3.9385, 4.402984, 45.669688], [5.45567, -0.023287, 22.651566], [5.45567, -0.072916, 31.061879], [5.45567, -0.122545, 39.472192], [5.45567, -0.172174, 47.882505], [3.02356, 2.768584, 31.061879], [3.02356, 2.718955, 39.472192], [3.02356, 2.669326, 47.882505], [5.660365, -0.035695, 24.754144], [5.660365, -0.085324, 33.164457], [5.660365, -0.134953, 41.57477], [2.818865, 2.805805, 24.754144], [2.818865, 2.756176, 33.164457], [2.818865, 2.706547, 41.57477], [2.8415, 2.8415, 0.0], [5.660365, -0.060509, 28.9593], [5.660365, -0.110138, 37.369613], [5.660365, -0.159767, 45.779926], [2.818865, 2.780991, 28.9593], [2.818865, 2.731362, 37.369613], [2.818865, 2.681733, 45.779926], [2.758813, -0.048102, 26.856722], [2.758813, -0.097731, 35.267035], [2.758813, -0.14736, 43.677348], [0.037417, 2.793398, 26.856722], [0.037417, 2.743769, 35.267035], [0.037417, 2.69414, 43.677348], [2.878917, -0.023287, 22.651566], [2.878917, -0.072916, 31.061879], [2.878917, -0.122545, 39.472192], [2.878917, -0.172174, 47.882505], [5.600313, 2.768584, 31.061879], [5.600313, 2.718955, 39.472192], [5.600313, 2.669326, 47.882505]]}, "structure_after_relaxing_A": {"symbols": ["O", "O", "O", "O", "O", "O", "O", "O", "O", "O", "O", "O", "O", "O", "O", "O", "O", "O", "O", "O", "O", "O", "O", "O", "O", "O", "O", "O", "O", "O", "O", "O", "O", "In", "In", "In", "Sc", "Sc", "Sc", "Sc", "Sc", "Sc", "Sc", "Sc", "La", "La", "La", "La", "La", "La", "La", "La", "La", "La", "La", "O", "O", "O", "O", "O", "O", "O", "O", "O", "O", "O", "O", "O", "O", "O", "O", "O", "O", "O", "O", "O", "O", "O", "O", "O", "O", "O", "O", "O", "O", "O", "O", "O", "O", "O", "O", "O", "O", "O", "Hf", "Hf", "Hf", "Hf", "Hf", "Hf", "Hf", "Hf", "Hf", "Hf", "Hf", "Hf", "Hf", "Pb", "Pb", "Pb", "Pb", "Pb", "Pb", "Pb", "Pb", "Pb", "Pb", "Pb", "Pb", "Pb"], "cell": [[5.683, 0.0, 0.0], [0.0, 5.683, 0.0], [-0.022635, -0.184581, 49.985083]], "positions": [[1.044658, 1.633526, 49.820239], [1.159502, 1.71196, 7.783126], [1.148812, 1.703567, 16.019562], [3.952184, 1.155039, 8.700214], [3.935768, 1.139487, 16.938556], [1.813417, 4.43561, 49.798341], [1.714354, 4.511025, 7.773651], [1.704996, 4.503075, 16.015092], [4.507037, 3.954104, 8.690739], [4.495787, 3.947163, 16.942933], [0.526738, 0.14812, 2.127872], [0.558549, 0.163393, 10.33863], [0.537009, 0.148107, 18.580232], [2.333928, 2.973547, 2.068194], [2.273323, 3.002494, 10.299924], [2.281033, 2.985118, 18.536965], [1.165715, 1.675732, 4.552031], [1.158438, 1.664647, 12.791997], [1.051074, 1.73425, 20.939704], [4.007286, 1.166959, 3.710808], [3.998466, 1.154439, 11.92561], [3.984801, 1.150467, 20.15754], [1.673277, 4.512311, 4.54041], [1.659841, 4.503157, 12.785189], [1.610074, 4.461644, 20.947411], [4.504621, 3.99876, 3.706474], [4.49987, 3.992949, 11.918802], [4.484233, 3.980873, 20.2405], [5.107142, 5.499487, 6.145496], [5.099758, 5.494203, 14.372169], [3.392103, 2.663102, 6.182518], [3.384984, 2.655102, 14.410875], [3.284346, 2.798483, 22.69204], [0.017738, -0.03926, -0.014195], [5.674769, -0.008468, 8.236933], [5.662143, -0.01521, 16.477078], [2.833269, 2.833032, 8.236933], [2.826809, 2.820693, 16.47669], [5.670056, -0.009942, 4.127774], [5.670654, -0.012702, 12.355399], [5.666234, -0.007893, 20.596411], [2.849462, 2.837414, 4.144112], [2.829154, 2.828798, 12.355399], [2.794324, 2.78596, 20.590772], [2.880078, 5.460598, 2.096865], [2.89687, 5.439825, 10.31597], [2.879412, 5.42115, 18.55835], [5.625752, 2.593147, 2.093596], [5.611533, 2.600958, 10.312164], [5.604688, 2.600421, 18.577791], [2.770101, 0.223154, 6.162439], [2.761437, 0.217771, 14.394829], [0.055593, 3.063266, 6.165798], [0.046775, 3.056638, 14.398635], [0.014058, 3.046887, 22.590563], [1.103313, 1.701085, 24.452203], [1.097, 1.635928, 33.054218], [1.097157, 1.587982, 41.475436], [3.976481, 1.141003, 25.036285], [3.9385, 1.034925, 33.274696], [3.942349, 0.990825, 41.691637], [3.991775, 1.221517, 0.471433], [1.597089, 4.443343, 24.423766], [1.69923, 4.477428, 33.054218], [1.702023, 4.432007, 41.437632], [4.535061, 3.955139, 24.926848], [4.54073, 3.876425, 33.274696], [4.542588, 3.825657, 41.669065], [4.469246, 3.996995, 0.468007], [0.259718, -0.147521, 26.853868], [0.18206, -0.097731, 35.267035], [0.186579, -0.182084, 43.664947], [2.547862, 2.882378, 26.846845], [2.61417, 2.743769, 35.267035], [2.608221, 2.773512, 43.668773], [1.712734, 1.051147, 29.047534], [1.69923, 1.01011, 37.479852], [1.657764, 1.008744, 45.885066], [4.518747, 1.636264, 28.802244], [4.54073, 1.611113, 37.259375], [4.529241, 1.569337, 45.567841], [1.100271, 3.902556, 29.129959], [1.097, 3.85161, 37.479852], [1.139543, 3.857128, 45.934865], [3.957921, 4.487829, 28.834281], [3.9385, 4.452613, 37.259375], [3.928357, 4.413098, 45.662549], [5.287888, -0.146362, 22.703299], [5.45291, -0.049225, 31.058912], [5.45567, -0.122545, 39.472192], [5.339067, 0.022085, 47.831889], [3.027427, 2.735954, 31.057405], [3.02356, 2.718955, 39.472192], [3.096357, 2.643532, 47.886142], [5.638065, 0.019954, 24.741774], [5.660365, -0.085324, 33.164457], [5.660228, -0.136271, 41.572024], [2.852063, 2.82349, 24.72293], [2.818865, 2.756176, 33.164457], [2.818298, 2.706167, 41.572423], [2.798972, 2.823914, -0.014995], [5.673761, -0.052181, 28.951828], [5.660365, -0.110138, 37.369613], [5.64273, -0.168355, 45.770278], [2.810778, 2.785262, 28.943207], [2.818865, 2.731362, 37.369613], [2.826425, 2.677004, 45.771005], [2.788363, -0.063224, 26.911077], [2.758813, -0.097731, 35.267035], [2.751269, -0.189831, 43.669863], [0.024256, 2.882578, 26.836119], [0.037417, 2.743769, 35.267035], [0.035676, 2.695871, 43.652275], [2.780358, 0.048413, 22.559327], [2.882293, -0.051039, 31.067158], [2.878917, -0.122545, 39.472192], [2.845761, -0.226724, 47.821863], [5.596435, 2.767048, 31.06787], [5.600313, 2.718955, 39.472192], [5.619597, 2.511108, 47.855716]]}}, "run_times": ["r²SCAN relaxation of a strained layer in the DFT code, 4 runs (20 atoms): 51 to 75 s each on 16 vCPUs (AMD EPYC, Intel Xeon).", "r²SCAN bands and permittivity of a strained layer in the DFT code, 2 runs (20 atoms): 147 to 241 s each on 16 vCPUs (AMD EPYC).", "r²SCAN, HSE06, dielectric-dependent hybrid and spin–orbit levels of a strained layer in the DFT code, 2 runs (20 atoms): 185 to 199 s each on 16 vCPUs (AMD EPYC).", "r²SCAN relaxation of the superlattice (120 atoms): 366 s on 16 vCPUs (Intel Xeon)."]}